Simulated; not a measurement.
{"formula": "UVCl6", "space_group": "C2/m", "property": "altermagnetism and spin splitting", "method": {"name": "r²SCAN+U+rVV10 (U = 1 eV on V)", "program": "dft", "known_error": "Its classing of a given order agreed with a second analysis for all 137 antiferromagnets in our tests, so it is as sure as the calculated order and structure."}, "notes": ["These values belong to the calculated collinear order, which may well not be the real one, and another order would have others.", "In the calculated order, spins are parallel out to 3.72 Å, and opposed in all of the U–V pairs at 5.11 Å and in half at 6.31 Å. The real crystal's pattern can be another.", "The values leave out spin–orbit coupling.", "The remaining notes are on the crystal's structure and ground state.", "A partly filled 5f shell has several states in r²SCAN, and a calculation can end in one that is up to 0.1 eV per atom above the lowest, with another gap and another ranking of the magnetic orders. In our tests against measurement, r²SCAN bound uranium's fluorides and chlorides too strongly, by 0.06 to 0.24 eV per atom, and most at its highest valences.", "The moments on uranium are the spins alone, without the orbital moment, which opposes the spin and is usually as large or larger. The real moments on uranium, and their order, may be quite different, or they may vanish.", "r²SCAN puts the filled 5f levels of uranium too high and the empty ones too low, so the real gap may be much wider than r²SCAN's, as it was by 1.5 to 2 eV in our tests of three dioxides.", "r²SCAN+U+rVV10 can choose the wrong magnetic order, or give one to a crystal that really has none."], "caution": "The crystal's structure or ground state is in some doubt; see the notes after the results.", "values": {"is_altermagnet": false, "largest_spin_moment_within_a_sphere_μB": 2.41}, "structure": {"cell": {"a": 6.334, "b": 10.928, "c": 6.311, "beta": 107.88}, "sites": [["U", "2a", 0, 0, 0], ["V", "2d", 0, 0.5, 0.5], ["Cl", "4i", 0.2559, 0, 0.74], ["Cl", "8j", 0.2341, 0.3396, 0.7381]], "relaxed_in": "r²SCAN+U+rVV10 (U = 1 eV on V)", "starting_structure": "a calculated one from the Alexandria database"}, "ground_state": {"method": "r²SCAN+U+rVV10", "program": "dft", "energy_above_hull_meV_per_atom": 49, "magnetic_order": "antiferromagnetic", "kind_of_order_is_decided_in_this_method": false}, "notes_on_the_results": {"notes": ["It isn't an altermagnet, since a translation takes one spin's atoms to the other's, which makes the two spins' bands the same at every k-point. None of the orders that were searched is one.", "The remaining notes are on the crystal's structure and ground state.", "The magnetic order is undecided, since the lowest states are too close to rank with confidence.", "The gap depends on the order: in r²SCAN+U+rVV10 and on the same k-points, another state, with a net moment of 5.0 μB per formula unit, has a gap that is 0.09 eV narrower."]}}